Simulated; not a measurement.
{"formula": "NaAc5S8", "space_group": "I-4", "property": "relaxed structure and formation energy", "method": {"name": "r²SCAN+rVV10", "program": "dft", "known_error": "On compounds with a large volume per atom in our tests, it missed measured formation enthalpies by 0.06 eV per atom and volumes by 1.7% on average."}, "notes": ["A learned potential took the relaxation's first steps, and DFT finished it. No distortion of lower symmetry was looked for, except any that an order of spins or orbitals brings, so the crystal may be unstable against one.", "The values with spin–orbit coupling rest on a further run, with no atom moved. All the others leave it out.", "The hull is built from a list of measured and predicted phases of these elements, in the same method. Most of those were relaxed by a learned potential and then loosely by DFT, which in a few left the potential's cell as it was.", "A label such as Ac1 counts that element's sites, in the structure's order.", "The formation energy is relative to bcc Na, fcc Ac and orthorhombic S₈.", "Our list of phases has no other structure of this formula, so none was compared.", "Actinium has no stable isotope, so this crystal is radioactive.", "The gap in r²SCAN+rVV10 is typically 20 to 30% too narrow, by our tests."], "structure": {"cell": {"a": 8.986, "c": 9.005}, "sites": [["Na", "2a", 0, 0, 0], ["Ac", "2c", 0, 0.5, 0.25], ["Ac", "8g", 0.1313, 0.2514, 0.6299], ["S", "8g", 0.0734, 0.3251, 0.9532], ["S", "8g", 0.0766, 0.1787, 0.3099]], "relaxed_in": "r²SCAN+rVV10", "before_relaxation": {"source": "a calculated one from the Alexandria database", "space_group": "I-4", "cell": {"a": 9.019, "c": 9.039}, "sites": [["Na", "2a", 0, 0, 0], ["Ac", "2c", 0, 0.5, 0.25], ["Ac", "8g", 0.1315, 0.2517, 0.6297], ["S", "8g", 0.0739, 0.3261, 0.9524], ["S", "8g", 0.0766, 0.1795, 0.3106]]}}, "values": {"formation_energy_eV_per_atom": -2.453, "energy_above_hull_meV_per_atom": 0, "cohesive_energy_eV_per_atom": 5.66, "band_gap_eV": 2.62, "gap_is_direct": false, "least_direct_gap_eV": 2.69, "density_g_per_cm3": 6.46, "volume_Å3_per_atom": 25.97, "magnetic_order": "none", "formation_energy_with_spin_orbit_eV_per_atom": -2.448, "band_gap_with_spin_orbit_eV": 2.58, "least_direct_gap_with_spin_orbit_eV": 2.58, "dimensions_of_bonding": 3, "is_polar": false, "nearest_neighbours_Å": {"Ac–S": 3.0, "Na–S": 3.02}, "neighbours": {"Na": "8 S (4 at 3.02 and 4 at 3.29 Å)", "Ac1": "8 S (4 at 3.02 and 4 at 3.17 Å)", "Ac2": "8 S at 3.00 to 3.26 Å", "S1": "5 Ac at 3.01 to 3.26 Å and 1 Na at 3.02 Å", "S2": "5 Ac at 3.00 to 3.24 Å and 1 Na at 3.29 Å"}, "lowest_mixture_of_other_formulas": [{"formula": "Ac2S3", "space_group": "Pnma", "share_of_atoms": 0.714, "formation_energy_eV_per_atom": -2.557, "structure_is_by_analogy": true}, {"formula": "NaAcS2", "space_group": "I4_1/amd", "share_of_atoms": 0.286, "formation_energy_eV_per_atom": -2.11, "structure_is_by_analogy": true}], "energy_above_that_mixture_meV_per_atom": -24}, "notes_on_the_results": {"notes": ["Through its 8 S, Na shares faces with 8 Ac, edges with 4 Ac, and corners with 8 Ac. Through its 8 S, Ac1 shares faces with 8 Ac, edges with 4 Na, and corners with 8 Ac. Through its 8 S, Ac2 shares faces with 2 Na and 6 Ac, edges with 4 Ac, and corners with 2 Na and 6 Ac.", "The relaxed crystal is itself among the listed phases, one built by analogy.", "No moments survive from a start with parallel spins.", "The band gap is indirect, from the zone-boundary point k = (0, 0, 1) to Γ. The least direct gap lies at Γ. Here k is in the reciprocal axes of the conventional cell."]}, "run_times": {"relaxation_and_ground_state": ["The learned potential PET-MAD, first guess at the structure, which DFT may not use (14 atoms): 9 s on 4 vCPUs (Intel Xeon).", "r²SCAN+rVV10 single point, 3 runs (14 atoms): from 50 s (3×3×3 k-mesh) to 97 s (3×3×3 k-mesh, spin-polarised) on 4 vCPUs (Intel Xeon), summing to 3.4 min.", "r²SCAN+rVV10 relaxation (14 atoms, 3×3×3 k-mesh, 6 steps): 32 s on 16 vCPUs (AMD EPYC).", "r²SCAN+rVV10 single point with band energies (14 atoms, 3×3×3 k-mesh, bands at 44 k-points): 15 s on 16 vCPUs (AMD EPYC).", "r²SCAN+rVV10 single point with band energies (14 atoms, 3×3×3 k-mesh, bands at 6 k-points): 32 s on 4 vCPUs (Intel Xeon).", "r²SCAN+rVV10+SOC single point with band energies (14 atoms, 3×3×3 k-mesh, bands at 10 k-points): 35 s on 16 vCPUs (AMD EPYC).", "Together these used 38 vCPU-minutes."]}}